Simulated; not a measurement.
{"formula": "V2Si4O11", "space_group": "P-1", "property": "dielectric response", "method": {"name": "r²SCAN+U (U = 1 eV on V) finite displacements for the vibrations and the Born charges, by forces and Berry phases, and HSE06 perturbation theory for the electronic permittivity, at 0 K, in its magnetic order", "program": "dft", "known_error": "In our tests of this method on magnetic insulators in which HSE06 gave a value, most of them with a U, the electronic permittivity was typically 5% from the measured one (12 crystals, whose mean errors reached 10%), and the static one typically 7% (15, many measured at room temperature, whose mean errors reached 21%)."}, "notes": ["Perturbation theory here doesn't take r²SCAN with spin, so the electronic permittivity is HSE06's, on the same structure.", "The indices and the reflectance, at normal incidence, hold well below the gap and above the vibrations, and the polarisability is by Clausius and Mossotti's relation. A single permittivity is a mean over directions, and the single index and the reflectance follow from the mean electronic permittivity. The principal indices are listed lowest first, and the birefringence is their spread.", "Tensors have x along a and y in the plane of a and b, and a Born tensor is that of the atom at its site's listed position, with a row for each direction of the field. An element's sites are numbered in the structure's order.", "The listed frequencies are harmonic, at Γ and transverse, with each degenerate set given once. Stability away from Γ wasn't calculated.", "The remaining notes are on the crystal's structure and ground state.", "In our tests on oxides, the gap in r²SCAN with a U missed measured ones by 0.5 eV on average, and was about as often too wide as too narrow.", "r²SCAN+U can choose the wrong magnetic order, or give one to a crystal that really has none."], "caution": "The crystal's structure or ground state is in some doubt; see the notes after the results.", "values": {"static_permittivity": 7.54, "electronic_permittivity": 3.04, "ionic_permittivity": 4.5, "refractive_index": 1.74, "principal_refractive_indices": [1.683, 1.749, 1.799], "birefringence": 0.116, "reflectance_below_the_gap": 0.074, "electronic_polarisability_Å3_per_formula_unit": 19.0, "static_permittivity_tensor": [[9.28, -0.61, -0.49], [-0.61, 6.8, 0.18], [-0.49, 0.18, 6.54]], "electronic_permittivity_tensor": [[3.06, -0.07, -0.07], [-0.07, 2.86, -0.02], [-0.07, -0.02, 3.21]], "born_charges_e": [{"site": "V1", "mean": 3.22, "tensor": [[3.59, -0.22, -0.06], [-0.45, 2.54, 0.1], [-0.12, -0.15, 3.51]]}, {"site": "V2", "mean": 3.32, "tensor": [[3.6, -0.3, -0.35], [-0.21, 2.55, -0.33], [-0.47, -0.22, 3.8]]}, {"site": "Si1", "mean": 3.33, "tensor": [[3.56, 0.11, 0], [0.06, 3.15, -0.09], [0.04, 0.04, 3.29]]}, {"site": "Si2", "mean": 3.78, "tensor": [[3.07, -0.12, -0.21], [0.07, 2.94, -0.25], [-0.01, -0.37, 5.33]]}, {"site": "Si3", "mean": 3.37, "tensor": [[2.89, -0.44, -0.04], [0.02, 4.39, -0.08], [0.12, 0.57, 2.83]]}, {"site": "Si4", "mean": 3.32, "tensor": [[3.5, -0.08, -0.1], [-0.15, 3.21, 0], [-0.02, -0.02, 3.26]]}, {"site": "O1", "mean": -1.92, "tensor": [[-1.84, -0.01, 0], [0.02, -1.85, -0.19], [0.04, -0.06, -2.09]]}, {"site": "O2", "mean": -1.74, "tensor": [[-1.73, 0.53, -0.51], [0.44, -1.49, 0.32], [-0.52, 0.33, -1.99]]}, {"site": "O3", "mean": -1.75, "tensor": [[-1.83, -0.49, 0.42], [-0.49, -2.05, 0.41], [0.3, 0.25, -1.37]]}, {"site": "O4", "mean": -1.9, "tensor": [[-2.2, 0.4, 0.26], [0.27, -1.95, -0.62], [0.24, -0.81, -1.53]]}, {"site": "O5", "mean": -1.84, "tensor": [[-1.04, 0.05, 0.2], [0, -1.21, -0.4], [-0.01, -0.55, -3.27]]}, {"site": "O6", "mean": -1.74, "tensor": [[-2.94, -0.05, 0.08], [-0.03, -1.14, -0.1], [0.09, -0.1, -1.15]]}, {"site": "O7", "mean": -2.14, "tensor": [[-1.09, -0.03, 0.28], [-0.04, -1.16, 0.57], [0.26, 0.75, -4.15]]}, {"site": "O8", "mean": -1.92, "tensor": [[-2.12, 0.32, 0.07], [0.24, -2.71, 0.05], [0.1, -0.23, -0.93]]}, {"site": "O9", "mean": -1.92, "tensor": [[-1.88, 0.12, -0.05], [0.12, -1.79, -0.11], [-0.06, -0.05, -2.09]]}, {"site": "O10", "mean": -1.73, "tensor": [[-1.81, -0.44, 0.49], [-0.41, -1.4, 0.33], [0.44, 0.38, -1.97]]}, {"site": "O11", "mean": -1.74, "tensor": [[-1.73, 0.65, -0.49], [0.54, -2.02, 0.38], [-0.41, 0.25, -1.48]]}], "infrared_active_frequencies_cm-1": [131, 141, 148, 159, 185, 201, 212, 214, 232, 236, 247, 266, 274, 288, 301, 307, 330, 339, 352, 381, 389, 401, 421, 438, 455, 473, 480, 510, 525, 534, 570, 596, 671, 702, 748, 799, 811, 823, 837, 896, 926, 974, 1053, 1057, 1074, 1106, 1134, 1255], "permittivity_that_each_adds": [0.12, 0.32, 0.5, 0.21, 0.03, 0.05, 0.05, 0.04, 0.06, 0.07, 0.05, 0.02, 0.06, 0.05, 0.13, 0.05, 0.1, 0.17, 0.19, 0.06, 0.04, 0.34, 0.01, 0.16, 0.1, 0.17, 0.05, 0.09, 0.06, 0.04, 0.01, 0.14, 0.05, 0.03, 0.05, 0.07, 0.02, 0.08, 0.04, 0.13, 0.1, 0.0, 0.0, 0.15, 0.17, 0.03, 0.03, 0.03], "other_optical_frequencies_cm-1": [82, 110, 124, 133, 154, 160, 173, 184, 199, 205, 222, 227, 240, 244, 262, 271, 295, 304, 313, 322, 336, 356, 368, 389, 416, 425, 435, 451, 461, 504, 514, 527, 547, 562, 615, 666, 717, 732, 791, 829, 843, 855, 904, 931, 975, 1053, 1056, 1071, 1112, 1141, 1256], "highest_polar_longitudinal_frequency_cm-1": 1282}, "structure": {"cell": {"a": 6.898, "b": 7.203, "c": 8.527, "alpha": 100.02, "beta": 102.67, "gamma": 102.69}, "sites": [["V", "2i", 0.136, 0.3758, 0.1141], ["V", "2i", 0.3656, 0.6223, 0.8873], ["Si", "2i", 0.01, 0.2116, 0.7246], ["Si", "2i", 0.2789, 0.6205, 0.4801], ["Si", "2i", 0.2723, 0.9832, 0.1073], ["Si", "2i", 0.4494, 0.2242, 0.7124], ["O", "2i", 0.073, 0.4147, 0.8741], ["O", "2i", 0.1398, 0.7713, 0.4405], ["O", "2i", 0.0883, 0.9652, 0.1978], ["O", "2i", 0.1959, 0.7972, 0.9474], ["O", "2i", 0.1736, 0.4215, 0.3369], ["O", "2i", 0.2071, 0.1626, 0.6811], ["O", "2i", 0.3003, 0.5878, 0.662], ["O", "2i", 0.3222, 0.2017, 0.0734], ["O", "2i", 0.4406, 0.581, 0.1299], ["O", "2i", 0.4999, 0.728, 0.453], ["O", "2i", 0.4732, 0.9565, 0.2311]], "relaxed_in": "r²SCAN+U (U = 1 eV on V)", "starting_structure": "a calculated one from the Alexandria database"}, "ground_state": {"method": "r²SCAN+U", "program": "dft", "energy_above_hull_meV_per_atom": 89, "magnetic_order": "antiferromagnetic", "kind_of_order_is_decided_in_this_method": false}, "notes_on_the_results": {"notes": ["Of the 4.50 that the ions add to the mean permittivity, 0.50 comes from the vibration at 148 cm⁻¹ (kinetic energy 44% O, 41% V and 16% Si). The lowest vibration that adds 0.1 or more is at 131 cm⁻¹ (77% O and 13% Si), and adds 0.12. The polar vibrations' mean frequency, weighted by what each adds and taken over inverse squares, is 242 cm⁻¹.", "The lowest optical vibration's kinetic energy is 76% O and 20% Si, and the highest one's 81% O and 19% Si.", "The structure's symmetry forbids piezoelectricity.", "For comparison, the crystal was relaxed again and calculated wholly in PBEsol, with a U of 2.4 eV on V. Its volume there is the same. Its gap on the k-mesh is then 1.68 eV. That gives a mean electronic permittivity of 3.43 and a static one of 8.08, with the lowest vibration at 80 cm⁻¹. That relaxation, and any run in PBEsol with phonons or Berry phases, count in this record's times, but not in its values.", "The remaining notes are on the crystal's structure and ground state.", "The magnetic order is undecided, since the lowest states are too close to rank with confidence.", "The gap depends on the order: in r²SCAN+U and on the same k-points, another state, with a net moment of 4.0 μB per formula unit, has a gap that is 0.16 eV narrower."]}, "run_times": {"this_property": ["r²SCAN+U finite-difference Γ-point phonons with their ground state (34 atoms, 45 k-points, spin-polarised): 74 min on 16 vCPUs (AMD EPYC).", "r²SCAN+U single point with Berry-phase polarisation, 103 runs (34 atoms, 80 k-points, spin-polarised): 36 s to 2.8 min each on 16 vCPUs, summing to 2.0 h.", "HSE06 single point (34 atoms, 12 k-points, spin-polarised): 15 min on 16 vCPUs (Intel Xeon).", "HSE06 DFPT permittivity and Born charges with their ground state (34 atoms, 12 k-points, further k-points of its own for the field's response, spin-polarised): 9.6 min on 32 vCPUs (Intel Xeon).", "PBEsol+U single point, 2 runs (34 atoms, spin-polarised): 51 s (36 k-points) and 5.0 min (120 k-points) on 4 vCPUs.", "PBEsol+U single point (34 atoms, 36 k-points, spin-polarised): 17 s on 16 vCPUs (AMD EPYC).", "PBEsol+U search for the lowest filling of the orbitals (34 atoms, 8 k-points, spin-polarised, light settings): 71 s on 4 vCPUs (AMD EPYC).", "PBEsol+U relaxation (34 atoms, 36 k-points, spin-polarised, 7 steps): 3.2 min on 4 vCPUs (Intel Xeon 6975P-C).", "PBEsol+U single point with band energies, 2 runs (34 atoms, 120 k-points, spin-polarised): 6 s (bands at 45 k-points) and 6 s (bands at 77 k-points) on one H100 GPU.", "PBEsol+U DFPT Γ-point phonons, permittivity and Born charges with their ground state (34 atoms, 45 k-points, further k-points of its own for the field's response, spin-polarised): 21 min on 16 vCPUs (AMD EPYC).", "Together these used 67 vCPU-hours and 12 s of an H100."]}}